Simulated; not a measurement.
{"formula": "PdAu2Te4", "space_group": "Imma", "property": "optical response and colour of a metal", "method": {"name": "r²SCAN+rVV10", "program": "dft", "known_error": "In our tests on 21 metals, its reflectance near 633 nm missed the measured one by 4 percentage points in the median, but by 19 to 28 in copper, TiN and AuAl₂, and in an earlier test by 38 in VN."}, "notes": ["The spectrum is that of independent particles, without local fields or spin–orbit coupling. The free electrons' damping isn't calculated, but taken as 0.1 eV. The transitions between bands are smeared by 0.1 eV, and their lifetimes, which would smooth peaks and dips, are left out.", "A reflectance is a flat surface's at normal incidence, and the colour is that of its mirror reflection in daylight. They and ε are means over polarisations. The film is free-standing and has that mean ε, and the sunlight is AM1.5G. The sphere is far smaller than the wavelength, and a value for a range is a mean over photon energy.", "r²SCAN+rVV10 puts the filled d bands of Au too high, so any transitions from them begin too low, in a true metal by some tenths of an eV.", "The lowest plasmon is taken as the first energy at which ε₁ rises through zero with an ε₂ under 2, or under 5 if that zero is sharp. The strongest peak of energy loss can lie far higher. Over 8 eV ε₁ often grazes zero, so the plasmon can be many eV wide, and another zero could have counted. Its energy hasn't been tested against measurement."], "structure": {"cell": {"a": 7.676, "b": 7.853, "c": 12.616}, "sites": [["Pd", "4a", 0, 0, 0], ["Au", "4c", 0.25, 0.25, 0.25], ["Au", "4e", 0, 0.25, 0.6507], ["Te", "8h", 0, 0.0162, 0.212], ["Te", "8i", 0.2444, 0.25, -0.0028]], "relaxed_in": "r²SCAN+rVV10", "starting_structure": "a calculated one from the Alexandria database"}, "values": {"unscreened_plasma_energy_of_free_electrons_eV": 2.46, "least_unscreened_plasma_energy_over_polarisations_eV": 2.24, "polarisation_of_plasmon_and_onset": "along a", "lowest_plasmon_eV": 15.97, "interband_onset_eV": null, "reflectance_percent": {"450 nm": 46, "550 nm": 51, "633 nm": 54, "650 nm": 55}, "permittivity_at_633_nm": {"ε1": -3.0, "ε2": 15}, "interband_ε2": {"0.5 eV": 43, "0.75 eV": 42, "1 eV": 41, "1.25 eV": 34, "1.5 eV": 24, "2 eV": 14, "3 eV": 8.3, "5 eV": 7.4}, "plasmonic_quality_−ε1/ε2_at_633_nm": 0.21, "colour_CIELAB": {"L*": 77, "a*": -1, "b*": 5, "C*": 5}, "sunlight_absorbed_by_an_opaque_piece_percent": 44, "daylight_through_a_10_nm_film_percent": 31, "width_of_hyperbolic_range_eV": 0.0, "absorption_of_a_small_sphere_in_water_um2_per_um3": {"400 to 700 nm": 23, "700 to 1350 nm": 5.2}, "mean_interband_ε2_from_800_to_2500_nm": 37}, "ground_state": {"method": "r²SCAN+rVV10", "program": "dft", "energy_above_hull_meV_per_atom": 108, "magnetic_order": "none"}, "notes_on_the_results": {"notes": ["The free electrons' plasma energy is 2.46 eV (2.6 along a, 2.5 along b and 2.2 along c). The plasmon is given for light polarised along a, where the crystal conducts best. That polarisation's ε₁ first rises through zero at 0.43 eV, but with an ε₂ of 47 that is too damped to count as a plasmon. The lowest zero that is sharp, or has little loss, is the plasmon at 15.97 eV.", "Up to 8 eV, the mean ε₂ of the transitions between bands has a local peak of 8.3 at 4.8 eV. For light polarised along a, the ε₂ of the transitions between bands is already over 1 at 0.3 eV, the lowest energy that is looked at, so no onset is given. A clear window, in which it stays under 1 just above the plasmon, is looked for only where the plasmon lies under 5 eV.", "At 633 nm, by axis, ε is −2.0 + 18i along a, −0.13 + 14i along b and −7.0 + 13i along c. Depending on the polarisation, it reflects 54% along a, 48% along b and 60% along c, a contrast of 12 points.", "Between 0.5 and 5 eV, a small sphere of it in water absorbs with its most prominent peak at 4.00 eV, where its cross-section for each volume is 48 μm² per μm³ and ε is 0.07 + 6.1i for the polarisation that absorbs most. By 5 eV that cross-section has risen further, to 58. The sphere's plasmon needs ε₁ near −3.5 and a small ε₂.", "From 4.78 eV to 5.85 eV, ε₁ is negative for one polarisation and positive for another, and that is the widest of several such stretches. But to count as hyperbolic it has to be larger in size than ε₂ in both, and no such range is 0.05 eV wide. Within that stretch it comes nearest at 5.50 eV, where ε is −1.2 + 7.7i along a, 1.1 + 7.4i along b and 0.86 + 6.6i along c."]}, "run_times": {"this_property": ["r²SCAN+rVV10 single point with independent-particle optics (14 atoms, 180 k-points, 90-point k-mesh for the optics, 236 bands, k·p interpolation between the k-points): 71 s on 16 vCPUs (Intel Xeon)."]}}